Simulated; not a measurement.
{"material": "amorphous Nb₁O₁.₅₂N₀.₆₅ on 4H-SiC", "family": "amorphous insulators on GaN and silicon carbide", "design": {"channel": "4H-SiC", "host": "Nb", "guest": null, "share": 0.1, "nitrogen": 0.3}, "what": "one periodic stack of amorphous Nb₁O₁.₅₂N₀.₆₅ and 4H-SiC(0001), with two interfaces", "formula": "Nb31C120H24N23O55Si120", "method": "Quenched from the melt with the learned potential PET-MAD, and partly relaxed in r²SCAN with the channel's inner planes held. The barriers use this stack's line-up, HSE06 edges for the channel, and dielectric-dependent PBE0 edges for the vibrating glass. The channel is two mirrored halves, whose backs are capped with hydrogen and face each other across a gap.", "check_against_measurements": {"summary": "Barriers for holes were compared with 18 photoemission values from three groups, mostly of simple oxides on GaN. A change of insulator within one group's values was 0.63 eV off, against 1.03 eV for predicting no change, but among the metal oxides alone it was hardly better than predicting no change. Barriers for electrons failed the same check (1.6 eV off, no better than no change), and oxynitrides, the interface's own dipole and the other properties are unchecked.", "properties": {"barrier for holes": {"bar": "missed, with an error in a change of 0.63 eV, where 0.5 was allowed and predicting no change gives 1.03", "least_change_taken_as_resolved": "0.65 eV"}}, "failed": {"barrier for electrons": "an error in a change of 1.63 eV, against a bar of 0.50 and 1.60 for predicting no change"}}, "known_limit": "Against 12 measured cases on GaN and SiC, ten of this method's conduction edges were within about 0.8 eV, as often high as low. MgO's was about 3 eV too low, and that of an oxide of Al and Ti 1.5 eV too high. So a change in the barrier for electrons between insulators was no better than predicting none.", "caveats": ["By our own rule, a cell is partly crystallised if its cations' strongest Bragg peak is over half a perfect crystal's. Glassy ones have 0.15 to 0.4 of it, and some lie between.", "The hybrid's gaps of these glasses can miss those of real films by about 2 eV either way. Silica's is 9.9 eV against a measured 8.9 (Afanas'ev and Stesmans, 2000), and MgO's barriers on GaN are 2.3 eV for holes and 0.1 for electrons, against a measured 1.2 and 2.8 (Supardan and colleagues, 2019)."], "quench_ps": 14.1, "partly_crystallised": false, "strongest_bragg_peak_of_the_cations": 0.287, "barriers_ev": {"electrons": -0.998, "holes": 1.464}, "r2scan_gap_at_one_k_point_ev": 1.422, "largest_force_left_ev_angstrom": 0.067, "structure_from_learned_potential": {"lattice_angstrom": [[9.228, 5.328, 0.0], [-9.228, 5.328, 0.0], [0.0, 0.0, 47.956]], "sites_fractional": [["Si", 0.9999, 0.5034, 0.5706], ["Si", 0.1665, 0.8379, 0.5711], ["Si", 1.0, 0.0046, 0.572], ["Si", 0.168, 0.3376, 0.5716], ["Si", 0.3363, 0.6699, 0.572], ["Si", 0.3357, 0.1684, 0.5724], ["Si", 0.4988, 0.5001, 0.5721], ["Si", 0.6686, 0.8379, 0.5707], ["Si", 0.4978, 0.9996, 0.5712], ["Si", 0.6664, 0.3386, 0.5726], ["Si", 0.8319, 0.67, 0.571], ["Si", 0.8353, 0.1713, 0.5713], ["C", 0.1687, 0.6702, 0.5589], ["C", 0.3332, 0.002, 0.558], ["C", 0.1686, 0.1699, 0.5592], ["C", 0.3344, 0.5028, 0.5584], ["C", 0.501, 0.8348, 0.5579], ["C", 0.5006, 0.3357, 0.5583], ["C", 0.6653, 0.6688, 0.5585], ["C", 0.8335, 0.0041, 0.5579], ["C", 0.6664, 0.1701, 0.5595], ["C", 0.8332, 0.5036, 0.5581], ["C", 0.9988, 0.8363, 0.5585], ["C", 0.001, 0.3365, 0.5579], ["Si", 0.1672, 0.6672, 0.5192], ["Si", 0.3333, 0.0006, 0.519], ["Si", 0.1672, 0.1673, 0.5195], ["Si", 0.3336, 0.5004, 0.5192], ["Si", 0.5001, 0.8333, 0.5189], ["Si", 0.5, 0.3337, 0.5192], ["Si", 0.6661, 0.6667, 0.5191], ["Si", 0.8333, 0.0008, 0.5189], ["Si", 0.6665, 0.1675, 0.5195], ["Si", 0.8329, 0.5004, 0.519], ["Si", 0.9997, 0.8339, 0.5191], ["Si", 0.0001, 0.3336, 0.5189], ["C", 0.1667, 0.5, 0.5059], ["C", 0.3333, 0.8333, 0.5059], ["C", 0.1667, 1.0, 0.5059], ["C", 0.3333, 0.3333, 0.5059], ["C", 0.5, 0.6667, 0.5059], ["C", 0.5, 0.1667, 0.5059], ["C", 0.6667, 0.5, 0.5059], ["C", 0.8333, 0.8333, 0.5059], ["C", 0.6667, 1.0, 0.5059], ["C", 0.8333, 0.3333, 0.5059], ["C", 0.0, 0.6667, 0.5059], ["C", 0.0, 0.1667, 0.5059], ["Si", 0.1667, 0.5, 0.4664], ["Si", 0.3333, 0.8333, 0.4664], ["Si", 0.1667, 1.0, 0.4664], ["Si", 0.3333, 0.3333, 0.4664], ["Si", 0.5, 0.6667, 0.4664], ["Si", 0.5, 0.1667, 0.4664], ["Si", 0.6667, 0.5, 0.4664], ["Si", 0.8333, 0.8333, 0.4664], ["Si", 0.6667, 1.0, 0.4664], ["Si", 0.8333, 0.3333, 0.4664], ["Si", 0.0, 0.6667, 0.4664], ["Si", 0.0, 0.1667, 0.4664], ["C", 0.1667, 0.6667, 0.4533], ["C", 0.3333, 0.0, 0.4533], ["C", 0.1667, 0.1667, 0.4533], ["C", 0.3333, 0.5, 0.4533], ["C", 0.5, 0.8333, 0.4533], ["C", 0.5, 0.3333, 0.4533], ["C", 0.6667, 0.6667, 0.4533], ["C", 0.8333, 0.0, 0.4533], ["C", 0.6667, 0.1667, 0.4533], ["C", 0.8333, 0.5, 0.4533], ["C", 0.0, 0.8333, 0.4533], ["C", 0.0, 0.3333, 0.4533], ["Si", 0.1667, 0.6667, 0.4139], ["Si", 0.3333, 0.0, 0.4139], ["Si", 0.1667, 0.1667, 0.4139], ["Si", 0.3333, 0.5, 0.4139], ["Si", 0.5, 0.8333, 0.4139], ["Si", 0.5, 0.3333, 0.4139], ["Si", 0.6667, 0.6667, 0.4139], ["Si", 0.8333, 0.0, 0.4139], ["Si", 0.6667, 0.1667, 0.4139], ["Si", 0.8333, 0.5, 0.4139], ["Si", 0.0, 0.8333, 0.4139], ["Si", 0.0, 0.3333, 0.4139], ["C", 1.0, 0.5, 0.4009], ["C", 0.1667, 0.8333, 0.4009], ["C", 0.0, 0.0, 0.4009], ["C", 0.1667, 0.3333, 0.4009], ["C", 0.3333, 0.6667, 0.4009], ["C", 0.3333, 0.1667, 0.4009], ["C", 0.5, 0.5, 0.4009], ["C", 0.6667, 0.8333, 0.4009], ["C", 0.5, 1.0, 0.4009], ["C", 0.6667, 0.3333, 0.4009], ["C", 0.8333, 0.6667, 0.4009], ["C", 0.8333, 0.1667, 0.4009], ["Si", 1.0, 0.5, 0.3614], ["Si", 0.1667, 0.8333, 0.3614], ["Si", 0.0, 0.0, 0.3614], ["Si", 0.1667, 0.3333, 0.3614], ["Si", 0.3333, 0.6667, 0.3614], ["Si", 0.3333, 0.1667, 0.3614], ["Si", 0.5, 0.5, 0.3614], ["Si", 0.6667, 0.8333, 0.3614], ["Si", 0.5, 1.0, 0.3614], ["Si", 0.6667, 0.3333, 0.3614], ["Si", 0.8333, 0.6667, 0.3614], ["Si", 0.8333, 0.1667, 0.3614], ["C", 0.1667, 0.6667, 0.3483], ["C", 0.3333, 0.0, 0.3483], ["C", 0.1667, 0.1667, 0.3483], ["C", 0.3333, 0.5, 0.3483], ["C", 0.5, 0.8333, 0.3483], ["C", 0.5, 0.3333, 0.3483], ["C", 0.6667, 0.6667, 0.3483], ["C", 0.8333, 0.0, 0.3483], ["C", 0.6667, 0.1667, 0.3483], ["C", 0.8333, 0.5, 0.3483], ["C", 0.0, 0.8333, 0.3483], ["C", 0.0, 0.3333, 0.3483], ["H", 0.1667, 0.6667, 0.326], ["H", 0.3333, 0.0, 0.326], ["H", 0.1667, 0.1667, 0.326], ["H", 0.3333, 0.5, 0.326], ["H", 0.5, 0.8333, 0.326], ["H", 0.5, 0.3333, 0.326], ["H", 0.6667, 0.6667, 0.326], ["H", 0.8333, 0.0, 0.326], ["H", 0.6667, 0.1667, 0.326], ["H", 0.8333, 0.5, 0.326], ["H", 0.0, 0.8333, 0.326], ["H", 0.0, 0.3333, 0.326], ["Si", 0.9982, 0.5021, 0.9998], ["Si", 0.1676, 0.8384, 0.9995], ["Si", 0.0004, 0.003, 0.001], ["Si", 0.1658, 0.3335, 0.0009], ["Si", 0.3337, 0.6702, 0.9998], ["Si", 0.3322, 0.1672, 0.0003], ["Si", 0.4994, 0.5005, 0.9988], ["Si", 0.6638, 0.8377, 0.998], ["Si", 0.4985, 0.0034, 0.0002], ["Si", 0.6696, 0.338, 0.9998], ["Si", 0.8363, 0.6699, 0.0002], ["Si", 0.8332, 0.1659, 0.9984], ["C", 0.1664, 0.6693, 0.0123], ["C", 0.3331, 0.0021, 0.0138], ["C", 0.1669, 0.168, 0.014], ["C", 0.3337, 0.5022, 0.0125], ["C", 0.4997, 0.8364, 0.013], ["C", 0.5003, 0.335, 0.0125], ["C", 0.6662, 0.6695, 0.0114], ["C", 0.8318, 0.9999, 0.0128], ["C", 0.6677, 0.1691, 0.0123], ["C", 0.8337, 0.5032, 0.0139], ["C", 0.0009, 0.8364, 0.0134], ["C", 0.9986, 0.3345, 0.0125], ["Si", 0.1667, 0.6673, 0.052], ["Si", 0.3332, 0.0002, 0.0526], ["Si", 0.1667, 0.1667, 0.0528], ["Si", 0.3336, 0.5005, 0.0522], ["Si", 0.5003, 0.834, 0.0523], ["Si", 0.5002, 0.3337, 0.0521], ["Si", 0.6665, 0.6674, 0.0517], ["Si", 0.8326, 0.9997, 0.0521], ["Si", 0.6671, 0.1671, 0.052], ["Si", 0.8334, 0.5005, 0.0526], ["Si", 0.0002, 0.8338, 0.0525], ["Si", 0.9993, 0.3332, 0.0521], ["C", 0.1667, 0.5, 0.0655], ["C", 0.3333, 0.8333, 0.0655], ["C", 0.1667, 1.0, 0.0655], ["C", 0.3333, 0.3333, 0.0655], ["C", 0.5, 0.6667, 0.0655], ["C", 0.5, 0.1667, 0.0655], ["C", 0.6667, 0.5, 0.0655], ["C", 0.8333, 0.8333, 0.0655], ["C", 0.6667, 1.0, 0.0655], ["C", 0.8333, 0.3333, 0.0655], ["C", 0.0, 0.6667, 0.0655], ["C", 0.0, 0.1667, 0.0655], ["Si", 0.1667, 0.5, 0.105], ["Si", 0.3333, 0.8333, 0.105], ["Si", 0.1667, 1.0, 0.105], ["Si", 0.3333, 0.3333, 0.105], ["Si", 0.5, 0.6667, 0.105], ["Si", 0.5, 0.1667, 0.105], ["Si", 0.6667, 0.5, 0.105], ["Si", 0.8333, 0.8333, 0.105], ["Si", 0.6667, 1.0, 0.105], ["Si", 0.8333, 0.3333, 0.105], ["Si", 0.0, 0.6667, 0.105], ["Si", 0.0, 0.1667, 0.105], ["C", 0.1667, 0.6667, 0.1182], ["C", 0.3333, 0.0, 0.1182], ["C", 0.1667, 0.1667, 0.1182], ["C", 0.3333, 0.5, 0.1182], ["C", 0.5, 0.8333, 0.1182], ["C", 0.5, 0.3333, 0.1182], ["C", 0.6667, 0.6667, 0.1182], ["C", 0.8333, 0.0, 0.1182], ["C", 0.6667, 0.1667, 0.1182], ["C", 0.8333, 0.5, 0.1182], ["C", 0.0, 0.8333, 0.1182], ["C", 0.0, 0.3333, 0.1182], ["Si", 0.1667, 0.6667, 0.1575], ["Si", 0.3333, 0.0, 0.1575], ["Si", 0.1667, 0.1667, 0.1575], ["Si", 0.3333, 0.5, 0.1575], ["Si", 0.5, 0.8333, 0.1575], ["Si", 0.5, 0.3333, 0.1575], ["Si", 0.6667, 0.6667, 0.1575], ["Si", 0.8333, 0.0, 0.1575], ["Si", 0.6667, 0.1667, 0.1575], ["Si", 0.8333, 0.5, 0.1575], ["Si", 0.0, 0.8333, 0.1575], ["Si", 0.0, 0.3333, 0.1575], ["C", 1.0, 0.5, 0.1705], ["C", 0.1667, 0.8333, 0.1705], ["C", 0.0, 0.0, 0.1705], ["C", 0.1667, 0.3333, 0.1705], ["C", 0.3333, 0.6667, 0.1705], ["C", 0.3333, 0.1667, 0.1705], ["C", 0.5, 0.5, 0.1705], ["C", 0.6667, 0.8333, 0.1705], ["C", 0.5, 1.0, 0.1705], ["C", 0.6667, 0.3333, 0.1705], ["C", 0.8333, 0.6667, 0.1705], ["C", 0.8333, 0.1667, 0.1705], ["Si", 1.0, 0.5, 0.21], ["Si", 0.1667, 0.8333, 0.21], ["Si", 0.0, 0.0, 0.21], ["Si", 0.1667, 0.3333, 0.21], ["Si", 0.3333, 0.6667, 0.21], ["Si", 0.3333, 0.1667, 0.21], ["Si", 0.5, 0.5, 0.21], ["Si", 0.6667, 0.8333, 0.21], ["Si", 0.5, 1.0, 0.21], ["Si", 0.6667, 0.3333, 0.21], ["Si", 0.8333, 0.6667, 0.21], ["Si", 0.8333, 0.1667, 0.21], ["C", 0.1667, 0.6667, 0.2232], ["C", 0.3333, 0.0, 0.2232], ["C", 0.1667, 0.1667, 0.2232], ["C", 0.3333, 0.5, 0.2232], ["C", 0.5, 0.8333, 0.2232], ["C", 0.5, 0.3333, 0.2232], ["C", 0.6667, 0.6667, 0.2232], ["C", 0.8333, 0.0, 0.2232], ["C", 0.6667, 0.1667, 0.2232], ["C", 0.8333, 0.5, 0.2232], ["C", 0.0, 0.8333, 0.2232], ["C", 0.0, 0.3333, 0.2232], ["H", 0.1667, 0.6667, 0.2455], ["H", 0.3333, 0.0, 0.2455], ["H", 0.1667, 0.1667, 0.2455], ["H", 0.3333, 0.5, 0.2455], ["H", 0.5, 0.8333, 0.2455], ["H", 0.5, 0.3333, 0.2455], ["H", 0.6667, 0.6667, 0.2455], ["H", 0.8333, 0.0, 0.2455], ["H", 0.6667, 0.1667, 0.2455], ["H", 0.8333, 0.5, 0.2455], ["H", 0.0, 0.8333, 0.2455], ["H", 0.0, 0.3333, 0.2455], ["O", 0.8511, 0.374, 0.6541], ["Nb", 0.488, 0.6498, 0.8026], ["O", 0.3074, 0.32, 0.9203], ["O", 0.688, 0.3574, 0.9661], ["O", 0.4158, 0.5373, 0.8345], ["N", 0.6503, 0.0036, 0.651], ["Nb", 0.9339, 0.7191, 0.8025], ["O", 0.2852, 0.6063, 0.743], ["O", 0.8979, 0.6932, 0.8432], ["N", 0.9978, 0.1846, 0.9171], ["Nb", 0.4988, 0.221, 0.8769], ["O", 0.1625, 0.8456, 0.6049], ["N", 0.6707, 0.3619, 0.6085], ["Nb", 0.2982, 0.4396, 0.7376], ["O", 0.4854, 0.4227, 0.8804], ["O", 0.1698, 0.0108, 0.9238], ["N", 0.9515, 0.0215, 0.7105], ["O", 0.7396, 0.4431, 0.7137], ["O", 0.2104, 0.2665, 0.822], ["Nb", 0.7036, 0.1801, 0.6692], ["O", 0.8489, 0.1793, 0.6057], ["O", 0.0193, 0.7731, 0.7136], ["Nb", 0.5001, 0.488, 0.9246], ["Nb", 0.9635, 0.1929, 0.6989], ["Nb", 0.6251, 0.5051, 0.6945], ["N", 0.9842, 0.4993, 0.6066], ["O", 0.4389, 0.5233, 0.7738], ["Nb", 0.8669, 0.5045, 0.8486], ["O", 0.9828, 0.5016, 0.966], ["O", 0.1692, 0.8559, 0.9656], ["O", 0.4871, 0.9779, 0.6046], ["O", 0.8994, 0.1208, 0.8004], ["N", 0.982, 0.0101, 0.6071], ["Nb", 0.1454, 0.1837, 0.9387], ["N", 0.9484, 0.1861, 0.6579], ["N", 0.8342, 0.1978, 0.8653], ["O", 0.3703, 0.3659, 0.6564], ["O", 0.3462, 0.6812, 0.9658], ["Nb", 0.9927, 0.8267, 0.9372], ["O", 0.3556, 0.8649, 0.9206], ["O", 0.5314, 0.0674, 0.8643], ["N", 0.3255, 0.8512, 0.6573], ["O", 0.3246, 0.159, 0.9663], ["Nb", 0.0957, 0.267, 0.7944], ["Nb", 0.1836, 0.6247, 0.7756], ["O", 0.3228, 0.1801, 0.8592], ["Nb", 0.16, 0.8553, 0.6447], ["O", 0.6856, 0.5093, 0.9209], ["Nb", 0.4771, 0.79, 0.936], ["Nb", 0.8923, 0.6123, 0.7333], ["O", 0.8358, 0.6603, 0.7666], ["O", 0.8553, 0.6744, 0.9661], ["O", 0.7462, 0.6858, 0.7071], ["O", 0.4455, 0.4531, 0.714], ["Nb", 0.8117, 0.9387, 0.8208], ["O", 0.4969, 0.4956, 0.9645], ["Nb", 0.3414, 0.4952, 0.6348], ["Nb", 0.8024, 0.9972, 0.9356], ["N", 0.6511, 0.9566, 0.9085], ["Nb", 0.32, 0.3629, 0.8576], ["N", 0.7813, 0.1805, 0.7044], ["Nb", 0.8533, 0.0156, 0.6314], ["Nb", 0.844, 0.5154, 0.6297], ["O", 0.3501, 0.6752, 0.6063], ["Nb", 0.3558, 0.0243, 0.9383], ["O", 0.1886, 0.2682, 0.7608], ["O", 0.1729, 0.3693, 0.8748], ["O", 0.1633, 0.3169, 0.9671], ["O", 0.1711, 0.4899, 0.6536], ["N", 0.1672, 0.3602, 0.6073], ["O", 0.9854, 0.6848, 0.6538], ["O", 0.6929, 0.7389, 0.8042], ["O", 0.0151, 0.4975, 0.8673], ["N", 0.359, 0.1763, 0.6079], ["N", 0.6524, 0.8511, 0.9619], ["Nb", 0.8367, 0.485, 0.9394], ["O", 0.8605, 0.3623, 0.9147], ["O", 0.619, 0.9026, 0.8323], ["O", 0.1157, 0.7504, 0.7926], ["O", 0.1434, 0.3595, 0.7126], ["O", 0.8323, 0.1496, 0.9649], ["N", 0.4768, 0.6436, 0.9146], ["O", 0.97, 0.9082, 0.8055], ["O", 0.9741, 0.6627, 0.9193], ["Nb", 0.9561, 0.8814, 0.6878], ["N", 0.127, 0.9816, 0.6672], ["N", 0.4978, 0.6813, 0.6509], ["O", 0.0043, 0.0092, 0.9663], ["O", 0.6763, 0.8429, 0.6057], ["N", 0.4935, 0.4977, 0.6083], ["N", 0.8663, 0.8706, 0.9207], ["O", 0.8736, 0.4985, 0.8104], ["O", 0.8507, 0.9632, 0.857], ["O", 0.0179, 0.5599, 0.7479], ["O", 0.5498, 0.2243, 0.6647], ["Nb", 0.4902, 0.3071, 0.6321], ["O", 0.8197, 0.665, 0.6058], ["Nb", 0.4686, 0.8518, 0.6357], ["Nb", 0.6735, 0.0096, 0.869], ["Nb", 0.9736, 0.3164, 0.8899], ["N", 0.8145, 0.8442, 0.6556], ["N", 0.6739, 0.5252, 0.6554], ["O", 0.4834, 0.005, 0.966], ["O", 0.6842, 0.3704, 0.8611], ["Nb", 0.6655, 0.6849, 0.635], ["Nb", 0.0222, 0.3605, 0.631], ["N", 0.4775, 0.1795, 0.9142], ["O", 0.3775, 0.737, 0.7925], ["N", 0.1153, 0.4532, 0.7942]]}, "structure_after_r2scan": {"lattice_angstrom": [[9.228, 5.328, 0.0], [-9.228, 5.328, 0.0], [0.0, 0.0, 47.956]], "sites_fractional": [["Si", 0.9995, 0.4995, 0.5706], ["Si", 0.1659, 0.8347, 0.5711], ["Si", 0.9999, 0.0007, 0.5719], ["Si", 0.1682, 0.3352, 0.5713], ["Si", 0.336, 0.667, 0.5721], ["Si", 0.3347, 0.1652, 0.5721], ["Si", 0.4975, 0.4966, 0.5718], ["Si", 0.6684, 0.8349, 0.5707], ["Si", 0.4979, 0.9963, 0.5711], ["Si", 0.6659, 0.334, 0.5721], ["Si", 0.8317, 0.666, 0.5708], ["Si", 0.8355, 0.1674, 0.5715], ["C", 0.1682, 0.6675, 0.5592], ["C", 0.3331, 0.9992, 0.5582], ["C", 0.1679, 0.1671, 0.5592], ["C", 0.3341, 0.5007, 0.5583], ["C", 0.501, 0.8322, 0.558], ["C", 0.5, 0.3327, 0.5582], ["C", 0.6652, 0.6659, 0.5587], ["C", 0.8335, 0.0008, 0.558], ["C", 0.6667, 0.1664, 0.5596], ["C", 0.8328, 0.5001, 0.5581], ["C", 0.9986, 0.833, 0.5585], ["C", 0.0005, 0.3334, 0.558], ["Si", 0.1671, 0.6668, 0.5192], ["Si", 0.3332, 0.0001, 0.519], ["Si", 0.167, 0.1668, 0.5194], ["Si", 0.3335, 0.5001, 0.519], ["Si", 0.5001, 0.8328, 0.5189], ["Si", 0.4999, 0.3332, 0.5191], ["Si", 0.666, 0.6662, 0.519], ["Si", 0.8333, 0.0002, 0.5189], ["Si", 0.6666, 0.1667, 0.5194], ["Si", 0.8329, 0.4999, 0.5188], ["Si", 0.9995, 0.8333, 0.519], ["Si", 1.0, 0.3331, 0.5188], ["C", 0.1667, 0.5, 0.5059], ["C", 0.3333, 0.8333, 0.5059], ["C", 0.1667, 1.0, 0.5059], ["C", 0.3333, 0.3333, 0.5059], ["C", 0.5, 0.6667, 0.5059], ["C", 0.5, 0.1667, 0.5059], ["C", 0.6667, 0.5, 0.5059], ["C", 0.8333, 0.8333, 0.5059], ["C", 0.6667, 1.0, 0.5059], ["C", 0.8333, 0.3333, 0.5059], ["C", 0.0, 0.6667, 0.5059], ["C", 0.0, 0.1667, 0.5059], ["Si", 0.1667, 0.5, 0.4664], ["Si", 0.3333, 0.8333, 0.4664], ["Si", 0.1667, 1.0, 0.4664], ["Si", 0.3333, 0.3333, 0.4664], ["Si", 0.5, 0.6667, 0.4664], ["Si", 0.5, 0.1667, 0.4664], ["Si", 0.6667, 0.5, 0.4664], ["Si", 0.8333, 0.8333, 0.4664], ["Si", 0.6667, 1.0, 0.4664], ["Si", 0.8333, 0.3333, 0.4664], ["Si", 0.0, 0.6667, 0.4664], ["Si", 0.0, 0.1667, 0.4664], ["C", 0.1667, 0.6667, 0.4533], ["C", 0.3333, 0.0, 0.4533], ["C", 0.1667, 0.1667, 0.4533], ["C", 0.3333, 0.5, 0.4533], ["C", 0.5, 0.8333, 0.4533], ["C", 0.5, 0.3333, 0.4533], ["C", 0.6667, 0.6667, 0.4533], ["C", 0.8333, 0.0, 0.4533], ["C", 0.6667, 0.1667, 0.4533], ["C", 0.8333, 0.5, 0.4533], ["C", 0.0, 0.8333, 0.4533], ["C", 0.0, 0.3333, 0.4533], ["Si", 0.1667, 0.6667, 0.4139], ["Si", 0.3333, 0.0, 0.4139], ["Si", 0.1667, 0.1667, 0.4139], ["Si", 0.3333, 0.5, 0.4139], ["Si", 0.5, 0.8333, 0.4139], ["Si", 0.5, 0.3333, 0.4139], ["Si", 0.6667, 0.6667, 0.4139], ["Si", 0.8333, 0.0, 0.4139], ["Si", 0.6667, 0.1667, 0.4139], ["Si", 0.8333, 0.5, 0.4139], ["Si", 0.0, 0.8333, 0.4139], ["Si", 0.0, 0.3333, 0.4139], ["C", 1.0, 0.5, 0.4009], ["C", 0.1667, 0.8333, 0.4009], ["C", 0.0, 0.0, 0.4009], ["C", 0.1667, 0.3333, 0.4009], ["C", 0.3333, 0.6667, 0.4009], ["C", 0.3333, 0.1667, 0.4009], ["C", 0.5, 0.5, 0.4009], ["C", 0.6667, 0.8333, 0.4009], ["C", 0.5, 1.0, 0.4009], ["C", 0.6667, 0.3333, 0.4009], ["C", 0.8333, 0.6667, 0.4009], ["C", 0.8333, 0.1667, 0.4009], ["Si", 1.0, 0.5, 0.3614], ["Si", 0.1667, 0.8333, 0.3614], ["Si", 0.0, 0.0, 0.3614], ["Si", 0.1667, 0.3333, 0.3614], ["Si", 0.3333, 0.6667, 0.3614], ["Si", 0.3333, 0.1667, 0.3614], ["Si", 0.5, 0.5, 0.3614], ["Si", 0.6667, 0.8333, 0.3614], ["Si", 0.5, 1.0, 0.3614], ["Si", 0.6667, 0.3333, 0.3614], ["Si", 0.8333, 0.6667, 0.3614], ["Si", 0.8333, 0.1667, 0.3614], ["C", 0.1667, 0.6667, 0.3483], ["C", 0.3333, 0.0, 0.3483], ["C", 0.1667, 0.1667, 0.3483], ["C", 0.3333, 0.5, 0.3483], ["C", 0.5, 0.8333, 0.3483], ["C", 0.5, 0.3333, 0.3483], ["C", 0.6667, 0.6667, 0.3483], ["C", 0.8333, 0.0, 0.3483], ["C", 0.6667, 0.1667, 0.3483], ["C", 0.8333, 0.5, 0.3483], ["C", 0.0, 0.8333, 0.3483], ["C", 0.0, 0.3333, 0.3483], ["H", 0.1667, 0.6667, 0.326], ["H", 0.3333, 0.0, 0.326], ["H", 0.1667, 0.1667, 0.326], ["H", 0.3333, 0.5, 0.326], ["H", 0.5, 0.8333, 0.326], ["H", 0.5, 0.3333, 0.326], ["H", 0.6667, 0.6667, 0.326], ["H", 0.8333, 0.0, 0.326], ["H", 0.6667, 0.1667, 0.326], ["H", 0.8333, 0.5, 0.326], ["H", 0.0, 0.8333, 0.326], ["H", 0.0, 0.3333, 0.326], ["Si", 0.9983, 0.4995, 0.0002], ["Si", 0.1671, 0.8352, 0.9999], ["Si", 0.9995, 0.9998, 0.0014], ["Si", 0.1658, 0.331, 0.0011], ["Si", 0.3336, 0.6672, 0.0002], ["Si", 0.3318, 0.1645, 0.0006], ["Si", 0.4993, 0.4976, 0.9991], ["Si", 0.6632, 0.8345, 0.9986], ["Si", 0.4978, 0.0008, 0.0008], ["Si", 0.6697, 0.3352, 0.0], ["Si", 0.8357, 0.6668, 0.0004], ["Si", 0.8328, 0.1631, 0.9986], ["C", 0.1663, 0.6668, 0.0124], ["C", 0.3324, 0.9997, 0.0139], ["C", 0.1665, 0.1656, 0.014], ["C", 0.3337, 0.4997, 0.0126], ["C", 0.499, 0.834, 0.0132], ["C", 0.5002, 0.3325, 0.0124], ["C", 0.666, 0.6667, 0.0115], ["C", 0.8316, 0.9977, 0.013], ["C", 0.6675, 0.1667, 0.0123], ["C", 0.8336, 0.5007, 0.0139], ["C", 0.0002, 0.8336, 0.0135], ["C", 0.9986, 0.3322, 0.0125], ["Si", 0.1666, 0.6668, 0.0522], ["Si", 0.333, 0.9998, 0.0528], ["Si", 0.1666, 0.1662, 0.0529], ["Si", 0.3335, 0.4999, 0.0523], ["Si", 0.5, 0.8335, 0.0524], ["Si", 0.5001, 0.3332, 0.0522], ["Si", 0.6664, 0.6668, 0.0518], ["Si", 0.8325, 0.9993, 0.0523], ["Si", 0.667, 0.1667, 0.0521], ["Si", 0.8333, 0.5001, 0.0527], ["Si", 0.0001, 0.8333, 0.0526], ["Si", 0.9993, 0.3328, 0.0522], ["C", 0.1667, 0.5, 0.0655], ["C", 0.3333, 0.8333, 0.0655], ["C", 0.1667, 1.0, 0.0655], ["C", 0.3333, 0.3333, 0.0655], ["C", 0.5, 0.6667, 0.0655], ["C", 0.5, 0.1667, 0.0655], ["C", 0.6667, 0.5, 0.0655], ["C", 0.8333, 0.8333, 0.0655], ["C", 0.6667, 1.0, 0.0655], ["C", 0.8333, 0.3333, 0.0655], ["C", 0.0, 0.6667, 0.0655], ["C", 0.0, 0.1667, 0.0655], ["Si", 0.1667, 0.5, 0.105], ["Si", 0.3333, 0.8333, 0.105], ["Si", 0.1667, 1.0, 0.105], ["Si", 0.3333, 0.3333, 0.105], ["Si", 0.5, 0.6667, 0.105], ["Si", 0.5, 0.1667, 0.105], ["Si", 0.6667, 0.5, 0.105], ["Si", 0.8333, 0.8333, 0.105], ["Si", 0.6667, 1.0, 0.105], ["Si", 0.8333, 0.3333, 0.105], ["Si", 0.0, 0.6667, 0.105], ["Si", 0.0, 0.1667, 0.105], ["C", 0.1667, 0.6667, 0.1182], ["C", 0.3333, 0.0, 0.1182], ["C", 0.1667, 0.1667, 0.1182], ["C", 0.3333, 0.5, 0.1182], ["C", 0.5, 0.8333, 0.1182], ["C", 0.5, 0.3333, 0.1182], ["C", 0.6667, 0.6667, 0.1182], ["C", 0.8333, 0.0, 0.1182], ["C", 0.6667, 0.1667, 0.1182], ["C", 0.8333, 0.5, 0.1182], ["C", 0.0, 0.8333, 0.1182], ["C", 0.0, 0.3333, 0.1182], ["Si", 0.1667, 0.6667, 0.1575], ["Si", 0.3333, 0.0, 0.1575], ["Si", 0.1667, 0.1667, 0.1575], ["Si", 0.3333, 0.5, 0.1575], ["Si", 0.5, 0.8333, 0.1575], ["Si", 0.5, 0.3333, 0.1575], ["Si", 0.6667, 0.6667, 0.1575], ["Si", 0.8333, 0.0, 0.1575], ["Si", 0.6667, 0.1667, 0.1575], ["Si", 0.8333, 0.5, 0.1575], ["Si", 0.0, 0.8333, 0.1575], ["Si", 0.0, 0.3333, 0.1575], ["C", 1.0, 0.5, 0.1705], ["C", 0.1667, 0.8333, 0.1705], ["C", 0.0, 0.0, 0.1705], ["C", 0.1667, 0.3333, 0.1705], ["C", 0.3333, 0.6667, 0.1705], ["C", 0.3333, 0.1667, 0.1705], ["C", 0.5, 0.5, 0.1705], ["C", 0.6667, 0.8333, 0.1705], ["C", 0.5, 1.0, 0.1705], ["C", 0.6667, 0.3333, 0.1705], ["C", 0.8333, 0.6667, 0.1705], ["C", 0.8333, 0.1667, 0.1705], ["Si", 1.0, 0.5, 0.21], ["Si", 0.1667, 0.8333, 0.21], ["Si", 0.0, 0.0, 0.21], ["Si", 0.1667, 0.3333, 0.21], ["Si", 0.3333, 0.6667, 0.21], ["Si", 0.3333, 0.1667, 0.21], ["Si", 0.5, 0.5, 0.21], ["Si", 0.6667, 0.8333, 0.21], ["Si", 0.5, 1.0, 0.21], ["Si", 0.6667, 0.3333, 0.21], ["Si", 0.8333, 0.6667, 0.21], ["Si", 0.8333, 0.1667, 0.21], ["C", 0.1667, 0.6667, 0.2232], ["C", 0.3333, 0.0, 0.2232], ["C", 0.1667, 0.1667, 0.2232], ["C", 0.3333, 0.5, 0.2232], ["C", 0.5, 0.8333, 0.2232], ["C", 0.5, 0.3333, 0.2232], ["C", 0.6667, 0.6667, 0.2232], ["C", 0.8333, 0.0, 0.2232], ["C", 0.6667, 0.1667, 0.2232], ["C", 0.8333, 0.5, 0.2232], ["C", 0.0, 0.8333, 0.2232], ["C", 0.0, 0.3333, 0.2232], ["H", 0.1667, 0.6667, 0.2455], ["H", 0.3333, 0.0, 0.2455], ["H", 0.1667, 0.1667, 0.2455], ["H", 0.3333, 0.5, 0.2455], ["H", 0.5, 0.8333, 0.2455], ["H", 0.5, 0.3333, 0.2455], ["H", 0.6667, 0.6667, 0.2455], ["H", 0.8333, 0.0, 0.2455], ["H", 0.6667, 0.1667, 0.2455], ["H", 0.8333, 0.5, 0.2455], ["H", 0.0, 0.8333, 0.2455], ["H", 0.0, 0.3333, 0.2455], ["O", 0.8472, 0.3602, 0.6542], ["Nb", 0.4744, 0.6114, 0.802], ["O", 0.3111, 0.3107, 0.9209], ["O", 0.6897, 0.352, 0.9661], ["O", 0.4026, 0.5064, 0.8346], ["N", 0.6516, 0.0065, 0.6514], ["Nb", 0.9342, 0.6863, 0.8008], ["O", 0.2854, 0.5668, 0.741], ["O", 0.9121, 0.6769, 0.8424], ["N", 0.9979, 0.1718, 0.9183], ["Nb", 0.5025, 0.2072, 0.8778], ["O", 0.16, 0.8413, 0.605], ["N", 0.6676, 0.3516, 0.6083], ["Nb", 0.2924, 0.3931, 0.7392], ["O", 0.4842, 0.4081, 0.8808], ["O", 0.168, 0.0016, 0.924], ["N", 0.9291, 0.9825, 0.7106], ["O", 0.7265, 0.3972, 0.7125], ["O", 0.1932, 0.2369, 0.8242], ["Nb", 0.699, 0.1753, 0.6717], ["O", 0.8516, 0.1719, 0.6061], ["O", 0.0043, 0.7405, 0.7132], ["Nb", 0.5027, 0.4802, 0.925], ["Nb", 0.9571, 0.1604, 0.6982], ["Nb", 0.6037, 0.4462, 0.6918], ["N", 0.9816, 0.4893, 0.6066], ["O", 0.4299, 0.4799, 0.7741], ["Nb", 0.8708, 0.4867, 0.8494], ["O", 0.9848, 0.4984, 0.9662], ["O", 0.1685, 0.8503, 0.9659], ["O", 0.4872, 0.9749, 0.6047], ["O", 0.8932, 0.086, 0.8007], ["N", 0.9837, 0.0024, 0.6073], ["Nb", 0.1501, 0.1764, 0.9402], ["N", 0.9611, 0.1771, 0.6576], ["N", 0.837, 0.1783, 0.8655], ["O", 0.3814, 0.37, 0.6579], ["O", 0.3462, 0.6752, 0.966], ["Nb", 0.9896, 0.8175, 0.9375], ["O", 0.3533, 0.8547, 0.9208], ["O", 0.5357, 0.055, 0.8652], ["N", 0.3273, 0.845, 0.6569], ["O", 0.3214, 0.1525, 0.9664], ["Nb", 0.0891, 0.2256, 0.7939], ["Nb", 0.1745, 0.5849, 0.7713], ["O", 0.3235, 0.1612, 0.8604], ["Nb", 0.1586, 0.8445, 0.6446], ["O", 0.6863, 0.4999, 0.9212], ["Nb", 0.4752, 0.7799, 0.9361], ["Nb", 0.8744, 0.5739, 0.7312], ["O", 0.8251, 0.6184, 0.7658], ["O", 0.8548, 0.6692, 0.9662], ["O", 0.7306, 0.6303, 0.7053], ["O", 0.4371, 0.4032, 0.7159], ["Nb", 0.8029, 0.9056, 0.8218], ["O", 0.4978, 0.4909, 0.9646], ["Nb", 0.3421, 0.4926, 0.6358], ["Nb", 0.7999, 0.9897, 0.9365], ["N", 0.6505, 0.9487, 0.9093], ["Nb", 0.3149, 0.339, 0.8593], ["N", 0.7836, 0.1644, 0.7048], ["Nb", 0.8577, 0.0056, 0.6319], ["Nb", 0.8443, 0.5046, 0.6301], ["O", 0.3496, 0.6698, 0.6064], ["Nb", 0.3528, 0.0119, 0.9391], ["O", 0.1911, 0.2184, 0.7623], ["O", 0.1725, 0.3526, 0.8769], ["O", 0.165, 0.3126, 0.9672], ["O", 0.1692, 0.4785, 0.6542], ["N", 0.169, 0.355, 0.6073], ["O", 0.9855, 0.6718, 0.654], ["O", 0.6771, 0.7064, 0.8054], ["O", 0.0186, 0.4801, 0.8673], ["N", 0.3543, 0.1722, 0.6079], ["N", 0.652, 0.8459, 0.9624], ["Nb", 0.8392, 0.476, 0.9396], ["O", 0.8628, 0.3517, 0.9152], ["O", 0.6197, 0.8886, 0.8326], ["O", 0.1121, 0.7154, 0.7896], ["O", 0.1311, 0.3127, 0.7154], ["O", 0.8316, 0.1452, 0.965], ["N", 0.4757, 0.6346, 0.9147], ["O", 0.9559, 0.8695, 0.8036], ["O", 0.9741, 0.6542, 0.9193], ["Nb", 0.9443, 0.8501, 0.6875], ["N", 0.1182, 0.9626, 0.668], ["N", 0.4984, 0.6769, 0.65], ["O", 0.0033, 0.0026, 0.9665], ["O", 0.6762, 0.8389, 0.6059], ["N", 0.4912, 0.4897, 0.6083], ["N", 0.8615, 0.86, 0.9214], ["O", 0.8667, 0.4704, 0.8109], ["O", 0.847, 0.9321, 0.8576], ["O", 0.0109, 0.5284, 0.7445], ["O", 0.5528, 0.2426, 0.6694], ["Nb", 0.4908, 0.3043, 0.6306], ["O", 0.819, 0.6559, 0.6058], ["Nb", 0.4727, 0.8498, 0.6352], ["Nb", 0.6744, 0.9938, 0.8695], ["Nb", 0.9737, 0.2978, 0.8911], ["N", 0.8103, 0.8312, 0.6554], ["N", 0.6751, 0.5172, 0.6537], ["O", 0.4817, 0.0008, 0.9665], ["O", 0.6898, 0.3594, 0.864], ["Nb", 0.6654, 0.6731, 0.6341], ["Nb", 0.0224, 0.3481, 0.6307], ["N", 0.4788, 0.1678, 0.9152], ["O", 0.368, 0.6977, 0.7903], ["N", 0.11, 0.4124, 0.7894]]}, "definitions": "The barrier for holes is the channel's valence edge less the insulator's, and that for electrons is the insulator's conduction edge less the channel's. By our own rule, the glass's valence edge passes over one filled level for every 20 anions, which in oxides usually puts it 0.2 to 0.7 eV under the highest, and with nitrogen can put it further. Its conduction edge passes over up to as many empty levels that are spread over fewer than ten atoms.", "run_times": ["r²SCAN and HSE06 on the channel's crystal (8 atoms): 8 s on 16 vCPUs (Intel Xeon).", "melt, quench and vibrations of the glass with PET-MAD, 6 runs (102 atoms): 967 to 1,585 s each on 4 vCPUs (AMD EPYC, Intel Xeon).", "r²SCAN relaxation of the glass in the DFT code, 6 runs (102 atoms): 136 to 446 s each on 16 vCPUs (AMD EPYC).", "levels of the glass in the DFT code, once with HSE06 and twice with dielectric-dependent PBE0, 6 runs (102 atoms): 248 to 392 s each on 16 vCPUs (AMD EPYC).", "melt and quench of the insulator on the channel with PET-MAD, 10 runs (277 atoms): 1,302 to 1,869 s each on 16 vCPUs (AMD EPYC).", "r²SCAN relaxation of the stack in the DFT code, 10 runs (373 atoms): 352 to 1,340 s each on 16 vCPUs (AMD EPYC, Intel Xeon)."]}